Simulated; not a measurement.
{"series": "Groups on a site of Se, in monolayer SnSe₂", "what_changes": "what is put in", "about": "These values are gathered from the members' own records, and the series may have further members that aren't given here. A pair of members is compared in the methods that have both. The methods disagree on it if two put it in opposite orders, each by more than any stated margin, and it's otherwise too close to tell if one is within that margin. Signs are counted likewise. A percentage is null where the mean size is within the margin. Agreement between methods doesn't show that they're right.", "quantities": [{"quantity": "the neutral defect's formation energy, with every element from its own phase, in eV", "methods_and_checks": ["Plane-wave DFT, of single defects or pairs in free-standing monolayers, in cells of 72 to 252 sites at Γ, with no spin–orbit coupling. Each charge's lowest shape and spin was searched for, and charged cells are corrected to a lone defect. HSE06, r²SCAN+rVV10 and rev-vdW-DF2 are relaxed on their own lattices. The screened hybrid, whose exact exchange follows the sheet's screening, is a single point on HSE06's structure. X_Y is X on a site of Y, v a vacancy, ad an adatom and i an interstitial. The levels missed their lab check, by about 15% of the gap against 12 that were measured on substrates, and ordered those no better than chance. HSE06's type of doping was right in 24 of 26 cases. No formation energy was checked against a measurement."], "members": [{"member": "CH_Se", "HSE06": 3.45, "r²SCAN+rVV10": 3.21, "rev-vdW-DF2": 2.98}, {"member": "NH_Se", "HSE06": 0.61, "r²SCAN+rVV10": 0.34, "rev-vdW-DF2": 0.39}, {"member": "NH₂_Se", "note": "A carrier spreads over the cell, so this value depends on the cell's size. In r²SCAN+rVV10 it moves by +0.21 eV from Γ to the zone's boundary.", "HSE06": 0.2, "r²SCAN+rVV10": -0.06, "rev-vdW-DF2": -0.22}, {"member": "OH_Se", "note": "A carrier spreads over the cell, so this value depends on the cell's size. In r²SCAN+rVV10 it moves by +0.20 eV from Γ to the zone's boundary. At the charge 0, r²SCAN+rVV10 has another shape or spin than HSE06, and rev-vdW-DF2 starts from that.", "HSE06": -1.64, "r²SCAN+rVV10": -1.96, "rev-vdW-DF2": -2.18}, {"member": "CN_Se", "note": "A carrier spreads over the cell, so this value depends on the cell's size. In r²SCAN+rVV10 it moves by +0.18 eV from Γ to the zone's boundary.", "HSE06": 2.89, "r²SCAN+rVV10": 2.62, "rev-vdW-DF2": 2.22}, {"member": "CO_Se", "HSE06": 0.59, "r²SCAN+rVV10": 0.4, "rev-vdW-DF2": -0.05}, {"member": "N₂_Se", "note": "Its atoms didn't stay as named."}, {"member": "NO_Se", "note": "At the charge 0, r²SCAN+rVV10 has another shape or spin than HSE06, and rev-vdW-DF2 starts from that. In that shape the group has parted.", "HSE06": 1.31, "r²SCAN+rVV10": 0.6, "rev-vdW-DF2": 0.42}, {"member": "O₂_Se", "HSE06": -1.85, "r²SCAN+rVV10": -2.45, "rev-vdW-DF2": -2.62}, {"member": "SH_Se", "note": "A carrier spreads over the cell, so this value depends on the cell's size. In r²SCAN+rVV10 it moves by +0.17 eV from Γ to the zone's boundary.", "HSE06": 0.47, "r²SCAN+rVV10": 0.35, "rev-vdW-DF2": 0.09}], "agreement": {"margin": 0.1, "all methods": {"on_each_member's_sign": {"agree": 6, "disagree": 1, "too_close_to_tell": 2}, "on_each_pair's_order": {"agree": 32, "disagree": 1, "too_close_to_tell": 3}}, "r²SCAN+rVV10 against HSE06": {"on_each_member's_sign": {"agree": 8, "disagree": 0, "too_close_to_tell": 1}, "on_each_pair's_order": {"agree": 33, "disagree": 0, "too_close_to_tell": 3}, "mean_difference": -0.331, "mean_absolute_difference_as_percent_of_the_mean_size": 22.9, "mean_absolute_difference_in_changes_between_members_as_percent_of_their_mean_size": 10.1}, "rev-vdW-DF2 against HSE06": {"on_each_member's_sign": {"agree": 6, "disagree": 1, "too_close_to_tell": 2}, "on_each_pair's_order": {"agree": 33, "disagree": 1, "too_close_to_tell": 2}, "mean_difference": -0.556, "mean_absolute_difference_as_percent_of_the_mean_size": 38.4, "mean_absolute_difference_in_changes_between_members_as_percent_of_their_mean_size": 12.2}}}, {"quantity": "the (+1/0) level, in eV above the middle of each method's own gap", "methods_and_checks": ["Plane-wave DFT, of single defects or pairs in free-standing monolayers, in cells of 72 to 252 sites at Γ, with no spin–orbit coupling. Each charge's lowest shape and spin was searched for, and charged cells are corrected to a lone defect. HSE06, r²SCAN+rVV10 and rev-vdW-DF2 are relaxed on their own lattices. The screened hybrid, whose exact exchange follows the sheet's screening, is a single point on HSE06's structure. X_Y is X on a site of Y, v a vacancy, ad an adatom and i an interstitial. The levels missed their lab check, by about 15% of the gap against 12 that were measured on substrates, and ordered those no better than chance. HSE06's type of doping was right in 24 of 26 cases. No formation energy was checked against a measurement."], "members": [{"member": "CH_Se", "note": "HSE06's gap is 1.52 eV. In HSE06 the charge 0 is never the lowest (negative U).", "HSE06": 0.41, "screened hybrid": 0.19, "r²SCAN+rVV10": -0.03, "rev-vdW-DF2": 0.15}, {"member": "NH_Se", "note": "No such level was found in or near the gap."}, {"member": "NH₂_Se", "note": "HSE06's gap is 1.52 eV. A carrier spreads over the cell, so this is a shallow, band-like level whose depth is mostly set by the cell's size, above all in the screened hybrid. In r²SCAN+rVV10 it moves by +0.18 eV from Γ to the zone's boundary.", "HSE06": 0.4, "screened hybrid": 0.44, "r²SCAN+rVV10": 0.23, "rev-vdW-DF2": 0.04}, {"member": "OH_Se", "note": "HSE06's gap is 1.52 eV. A carrier spreads over the cell, so this is a shallow, band-like level whose depth is mostly set by the cell's size, above all in the screened hybrid. In r²SCAN+rVV10 it moves by +0.17 eV from Γ to the zone's boundary. At the charge +1, r²SCAN+rVV10 has another shape or spin than HSE06, and rev-vdW-DF2 starts from that. At the charge 0, r²SCAN+rVV10 has another shape or spin than HSE06, and rev-vdW-DF2 starts from that.", "HSE06": 0.4, "screened hybrid": 0.43, "r²SCAN+rVV10": 0.21, "rev-vdW-DF2": 0.03}, {"member": "CN_Se", "note": "HSE06's gap is 1.52 eV. A carrier spreads over the cell, so this is a shallow, band-like level whose depth is mostly set by the cell's size, above all in the screened hybrid. In r²SCAN+rVV10 it moves by +0.14 eV from Γ to the zone's boundary.", "HSE06": 0.4, "screened hybrid": 0.43, "r²SCAN+rVV10": 0.22, "rev-vdW-DF2": 0.03}, {"member": "CO_Se", "note": "HSE06's gap is 1.52 eV.", "HSE06": -0.01, "screened hybrid": -0.03, "r²SCAN+rVV10": -0.1}, {"member": "N₂_Se", "note": "Its atoms didn't stay as named."}, {"member": "NO_Se", "note": "HSE06's gap is 1.52 eV. In HSE06 at the charge +1 the group has parted, so this level includes breaking its bond. At the charge 0, r²SCAN+rVV10 has another shape or spin than HSE06, and rev-vdW-DF2 starts from that. In that shape the group has parted. At the charge +1 the same atoms were 0.3 eV lower as another defect, in r²SCAN+rVV10's rough search, which isn't counted.", "HSE06": -0.09, "screened hybrid": -0.14, "r²SCAN+rVV10": -0.38, "rev-vdW-DF2": -0.23}, {"member": "O₂_Se", "note": "HSE06's gap is 1.52 eV. In HSE06 the perfect sheet's own level for trapped holes is deeper than this one or within 0.2 eV of it, so in this step the defect holds them little better, if at all. In HSE06 the charge +1 is never the lowest (negative U).", "HSE06": -0.65, "screened hybrid": -0.68, "r²SCAN+rVV10": -0.68, "rev-vdW-DF2": -0.56}, {"member": "SH_Se", "note": "HSE06's gap is 1.52 eV. A carrier spreads over the cell, so this is a shallow, band-like level whose depth is mostly set by the cell's size, above all in the screened hybrid. In r²SCAN+rVV10 it moves by +0.15 eV from Γ to the zone's boundary.", "HSE06": 0.41, "screened hybrid": 0.44, "r²SCAN+rVV10": 0.22, "rev-vdW-DF2": 0.04}], "agreement": {"margin": 0.1, "all methods": {"on_each_member's_sign": {"agree": 1, "disagree": 0, "too_close_to_tell": 7}, "on_each_pair's_order": {"agree": 16, "disagree": 4, "too_close_to_tell": 8}}, "screened hybrid against HSE06": {"on_each_member's_sign": {"agree": 6, "disagree": 0, "too_close_to_tell": 2}, "on_each_pair's_order": {"agree": 17, "disagree": 0, "too_close_to_tell": 11}, "mean_difference": -0.0238, "mean_absolute_difference_as_percent_of_the_mean_size": 16.2, "mean_absolute_difference_in_changes_between_members_as_percent_of_their_mean_size": 22.0}, "r²SCAN+rVV10 against HSE06": {"on_each_member's_sign": {"agree": 5, "disagree": 0, "too_close_to_tell": 3}, "on_each_pair's_order": {"agree": 16, "disagree": 0, "too_close_to_tell": 12}, "mean_difference": -0.198, "mean_absolute_difference_as_percent_of_the_mean_size": 57.0, "mean_absolute_difference_in_changes_between_members_as_percent_of_their_mean_size": 35.3}, "rev-vdW-DF2 against HSE06": {"on_each_member's_sign": {"agree": 2, "disagree": 0, "too_close_to_tell": 5}, "on_each_pair's_order": {"agree": 11, "disagree": 0, "too_close_to_tell": 10}, "mean_difference": -0.254, "mean_absolute_difference_as_percent_of_the_mean_size": 71.0, "mean_absolute_difference_in_changes_between_members_as_percent_of_their_mean_size": 46.7}}}, {"quantity": "the (0/-1) level, in eV above the middle of each method's own gap", "methods_and_checks": ["Plane-wave DFT, of single defects or pairs in free-standing monolayers, in cells of 72 to 252 sites at Γ, with no spin–orbit coupling. Each charge's lowest shape and spin was searched for, and charged cells are corrected to a lone defect. HSE06, r²SCAN+rVV10 and rev-vdW-DF2 are relaxed on their own lattices. The screened hybrid, whose exact exchange follows the sheet's screening, is a single point on HSE06's structure. X_Y is X on a site of Y, v a vacancy, ad an adatom and i an interstitial. The levels missed their lab check, by about 15% of the gap against 12 that were measured on substrates, and ordered those no better than chance. HSE06's type of doping was right in 24 of 26 cases. No formation energy was checked against a measurement."], "members": [{"member": "CH_Se", "note": "HSE06's gap is 1.52 eV. In HSE06 the charge 0 is never the lowest (negative U).", "HSE06": -0.27, "screened hybrid": -0.25, "r²SCAN+rVV10": -0.15, "rev-vdW-DF2": -0.01}, {"member": "NH_Se", "note": "No such level was found in or near the gap."}, {"member": "NH₂_Se", "note": "No such level was found in or near the gap."}, {"member": "OH_Se", "note": "No such level was found in or near the gap."}, {"member": "CN_Se", "note": "HSE06's gap is 1.52 eV. A carrier spreads over the cell at one of the two charges, so this value depends on the cell's size. In r²SCAN+rVV10 it moves by +0.26 eV from Γ to the zone's boundary. At the charge -1 the carrier is lower when spread over the cell in HSE06 and r²SCAN+rVV10, where a higher state that holds it is counted.", "HSE06": 1.02, "screened hybrid": 0.98, "r²SCAN+rVV10": 0.8}, {"member": "CO_Se", "note": "No such level was found in or near the gap."}, {"member": "N₂_Se", "note": "Its atoms didn't stay as named."}, {"member": "NO_Se", "note": "HSE06's gap is 1.52 eV. In HSE06 at the charge -1 the group has parted, so this level includes breaking its bond. At the charge 0, r²SCAN+rVV10 has another shape or spin than HSE06, and rev-vdW-DF2 starts from that. In that shape the group has parted.", "HSE06": 0.43, "screened hybrid": 0.34, "r²SCAN+rVV10": 0.42, "rev-vdW-DF2": 0.33}, {"member": "O₂_Se", "note": "No such level was found in or near the gap."}, {"member": "SH_Se", "note": "HSE06's gap is 1.52 eV. A carrier spreads over the cell at one of the two charges, so this value depends on the cell's size.", "HSE06": 0.88, "screened hybrid": 0.89}], "agreement": {"margin": 0.1, "all methods": {"on_each_member's_sign": {"agree": 3, "disagree": 0, "too_close_to_tell": 1}, "on_each_pair's_order": {"agree": 5, "disagree": 0, "too_close_to_tell": 1}}, "screened hybrid against HSE06": {"on_each_member's_sign": {"agree": 4, "disagree": 0}, "on_each_pair's_order": {"agree": 5, "disagree": 0, "too_close_to_tell": 1}, "mean_difference": -0.025, "mean_absolute_difference_as_percent_of_the_mean_size": 6.2, "mean_absolute_difference_in_changes_between_members_as_percent_of_their_mean_size": 8.8}, "r²SCAN+rVV10 against HSE06": {"on_each_member's_sign": {"agree": 3, "disagree": 0}, "on_each_pair's_order": {"agree": 3, "disagree": 0}, "mean_difference": -0.0367, "mean_absolute_difference_as_percent_of_the_mean_size": 20.3, "mean_absolute_difference_in_changes_between_members_as_percent_of_their_mean_size": 26.4}, "rev-vdW-DF2 against HSE06": {"on_each_member's_sign": {"agree": 1, "disagree": 0, "too_close_to_tell": 1}, "on_each_pair's_order": {"agree": 1, "disagree": 0}, "mean_difference": 0.08, "mean_absolute_difference_as_percent_of_the_mean_size": 51.4, "mean_absolute_difference_in_changes_between_members_as_percent_of_their_mean_size": 51.4}}}]}